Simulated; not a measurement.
{"property": "XPS core-level shifts at a defect", "host": "fluorite CaF₂", "formula": "CaF2", "space_group": "Fm-3m", "defect": "O on a site of F next to a vacancy of F", "symbol": "O_F–v_F(0)", "charge": 0, "series": ["Core-level shifts of O in fluorite CaF₂", "Core-level shifts of the host's atoms around a guest on a site of F next to a vacancy of F in fluorite CaF₂"], "method": "Every value is calculated by DFT, and not measured, in the plane-wave PAW program VASP 6.6.1. The cell has 120 sites, on a lattice from r²SCAN in our DFT code, with one mean-value k-point, a cutoff of 410 eV and the PAW files Ca_sv, F and O. The start is the lowest state of this charge in an earlier search of many sites, shapes and spins, in r²SCAN and HSE06. Its relaxation is in the meta-GGA r²SCAN, as a closed shell. That state's bonds, charges and core levels are used to choose at most three atoms, within 5.5 Å of the defect. On that structure, r²SCAN, the screened hybrid HSE06 and the GGA PBEsol give each one's binding energy as the difference of two total energies (ΔSCF), without and with a whole core hole. Its electron leaves the cell, the valence electrons relax, and the atoms and the other core electrons are held. The hole has no spin, and there is no spin–orbit coupling. Such an energy holds a constant of the PAW file, so only its shift is given, from a reference in the same supercell. Our own code aligns each cell with the perfect one by its far atoms' core levels, and takes out the potential of a charged defect's images, as Kumagai and Oba's point charges (Phys. Rev. B 89, 195205) in the crystal's calculated static permittivity. Bader charges are from critic2, with the smooth valence density summed in the whole density's basins, so they can differ from all-electron ones. The warm-ups start from neutral atoms' density, which in a charged cell draws a harmless warning from VASP's mixer (BRMIX).", "definitions": "A positive shift is to a higher binding energy. It's that between two peaks of one sample, with one Fermi level, in the limit of few defects. A defect that moves the Fermi level also moves all the peaks together, which isn't counted. A charged defect's own potential is counted, with no screening by free carriers or by a nearby defect of the other sign. The initial-state part is from the Kohn–Sham core level in the ground state, and the screening part is the rest, which is negative where the electrons screen the hole better than at the reference. The final state is the one that an SCF with a closed shell reached, and there are no satellites, widths or intensities. Few atoms lie beside a dilute defect, so a shift doesn't show that its peak could be seen. A small v is a vacancy.", "lab_check": "This method missed its lab check, whose mark was a mean miss of 25%. On 36 shifts of a host's atom with one or two known bonds changed, r²SCAN's mean miss was 0.63 eV, or 56% of the measured shifts' mean size (59% in HSE06 and 52% in PBEsol). Of the 34 that were measured at 0.3 eV or more, it gave 33 the right sign and 1 almost no shift, but it gave the smaller shift of Si–H in silicon the wrong sign. All are lines of O, C, Si, Ge or As, so no metal's line was checked, and none was measured at a lone defect in a bulk crystal. They are of the same bond at a surface, at an interface or in a film, where its strain, screening and charge differ. Our shift was too large in 13 of the 14 where our defect was charged (mostly O–H), and too small in 15 of the 22 where it was neutral. On 6 shifts between two forms of a guest, mostly in heavily doped or implanted samples, r²SCAN's mean miss was 2.55 eV (89%), with every sign right. Most of that miss is from two shifts in SiO₂ between forms of opposite charge, which it made about 2.5 times too large.", "known_error": "In our tests in r²SCAN, a cell about twice as large moved 35 shifts at 16 charged defects by a mean 0.02 eV (1.5% of their mean size) and at most 0.08, and 12 shifts at 6 neutral ones by a mean 0.04 eV (6%) and at most 0.15, at a deep defect in silicon. A cutoff of 600 eV with harder PAW files for the light elements moved 20 shifts by a mean 0.01 eV (0.7%). Like atoms' core levels in the perfect cells differ by up to 0.04 eV, and mostly by under 0.01, so a shift of under 0.1 eV means little. Searching 61 defects again, with three times the random moves, found a lower state at 7 of their 183 stable charges (4%).", "lines": [{"line": "O 1s", "atom": "O1", "which": "the defect's own O", "neighbours_in_r²SCAN": "4 Ca at 2.21 to 2.29 Å and 4 F at 2.85 Å", "Bader_charge_in_r²SCAN_e": -1.46, "against": "the line of O_F(-1) in the same crystal", "shift_eV": {"r²SCAN": 0.7, "HSE06": 0.7, "PBEsol": 0.66}, "agreement_between_methods": "The three methods agree on the sign. They span 0.04 eV, or 6% of their mean size.", "parts_in_r²SCAN_eV": {"initial_state": 0.77, "screening": -0.07}, "alignment_and_images_included_in_r²SCAN_eV": 0.44, "reference_sites_in_r²SCAN": [{"neighbours": "4 Ca at 2.22 Å and 6 F at 2.83 Å", "Bader_charge_e": -1.44}]}, {"line": "Ca 2p", "atom": "Ca3", "which": "the Ca whose bonds the defect changes most, or one of several such, which is on or near a site of its own, 2.2 Å from the nearest part of the defect", "neighbours_in_r²SCAN": "1 O at 2.21 Å and 6 F at 2.31 to 2.42 Å", "Bader_charge_in_r²SCAN_e": 1.64, "against": "the line of Ca in the perfect crystal", "shift_eV": {"r²SCAN": -1.08, "HSE06": -1.07, "PBEsol": -1.01}, "agreement_between_methods": "The three methods agree on the sign. They span 0.07 eV, or 7% of their mean size.", "parts_in_r²SCAN_eV": {"initial_state": -0.71, "screening": -0.37}, "alignment_and_images_included_in_r²SCAN_eV": -0.05, "reference_sites_in_r²SCAN": [{"neighbours": "8 F at 2.35 Å", "Bader_charge_e": 1.69}]}, {"line": "F 1s", "atom": "F6", "which": "of the F at and around the defect, the one with the largest initial-state shift, which is on or near a site of its own, 2.5 Å from the nearest part of the defect", "neighbours_in_r²SCAN": "4 Ca at 2.31 to 2.51 Å", "Bader_charge_in_r²SCAN_e": -0.85, "against": "the line of F in the perfect crystal", "shift_eV": {"r²SCAN": 0.28, "HSE06": 0.29, "PBEsol": 0.24}, "agreement_between_methods": "The three methods agree on the sign. They span 0.05 eV, or 19% of their mean size.", "parts_in_r²SCAN_eV": {"initial_state": 0.31, "screening": -0.03}, "alignment_and_images_included_in_r²SCAN_eV": -0.05, "reference_sites_in_r²SCAN": [{"neighbours": "4 Ca at 2.35 Å", "Bader_charge_e": -0.85}]}], "structure_in_r²SCAN": {"shape": "One O lies on a 4-fold site of F, with 4 Ca at 2.21 to 2.29 Å and 4 F at 2.85 Å. A 4-fold site of F is empty, 2.55 Å from the O.", "largest_force_eV_per_Å": 0.03, "triplet_above_the_closed_shell_at_this_structure_and_k_point_eV": 5.73, "nearest_and_most_shifted_atoms": {"columns": "atom, x, y and z (Å from the defect's middle), Bader charge (e), and initial-state shift (eV; Ca 2p, F 1s and O 1s) from its own site in the perfect crystal, or for one of the defect's own atoms from its reference", "rows": ["O1 0.000 0.000 -1.275 -1.46 +0.77", "Ca2 -1.385 -1.383 -0.255 +1.64 -0.70", "Ca3 1.383 1.383 -0.251 +1.64 -0.71", "Ca4 1.277 -1.272 -2.686 +1.66 -0.50", "Ca5 -1.271 1.276 -2.694 +1.66 -0.48", "F6 0.001 0.000 3.740 -0.85 +0.31", "F7 -0.008 2.503 1.289 -0.85 +0.15", "F8 -2.503 0.007 1.282 -0.85 +0.18", "F9 0.011 -2.504 1.284 -0.85 +0.15", "F10 2.506 -0.008 1.285 -0.85 +0.17", "Ca11 1.466 -1.465 2.718 +1.67 +0.03", "Ca12 -1.463 1.466 2.724 +1.67 +0.04", "F13 -0.027 -2.843 -1.449 -0.84 -0.14", "F14 0.028 2.844 -1.452 -0.84 -0.14", "F15 -2.844 -0.023 -1.469 -0.84 -0.13", "F16 2.847 0.026 -1.448 -0.84 -0.15", "F17 -0.001 0.004 -4.200 -0.85 -0.20", "F18 2.705 -2.695 -4.129 -0.85 -0.21", "F19 -2.764 2.763 4.049 -0.84 +0.20"]}, "references": {"O_F(-1)": "One O lies on a 4-fold site of F, with 4 Ca at 2.22 Å and 6 F at 2.83 Å."}, "primitive_cell_Å": ["2.7193 -2.7193 0.0000", "-2.7193 0.0000 -2.7193", "2.7193 2.7193 0.0000"], "supercell_matrix": [[-4, -3, -1], [-2, 2, 1], [-2, -3, -4]], "nearest_image_Å": 12.8}, "run_times": ["r²SCAN relaxation in VASP, with core levels and a triplet's single point, 2 runs (119 to 120 atoms): 465 to 764 s each on 16 vCPUs (AMD EPYC, Intel Xeon).", "r²SCAN relaxation of the perfect cell in VASP, with core levels (120 atoms): 213 s on 16 vCPUs (AMD EPYC).", "r²SCAN single point in VASP, and its Bader charges in critic2, 3 runs (119 to 120 atoms): 203 to 226 s each on 16 vCPUs (AMD EPYC, Intel Xeon).", "r²SCAN single points without a core hole and with each, in VASP, from a semilocal warm-up, 4 runs (119 to 120 atoms): 387 to 930 s each on 16 vCPUs (AMD EPYC, Intel Xeon).", "HSE06 single point without a core hole, in VASP, from a semilocal warm-up, 3 runs (119 to 120 atoms): 807 to 981 s each on 16 vCPUs (AMD EPYC, Intel Xeon).", "HSE06 single point with a core hole, in VASP, from a semilocal warm-up, 6 runs (119 to 120 atoms): 547 to 920 s each on 16 vCPUs (AMD EPYC, Intel Xeon).", "PBEsol single points without a core hole and with each, in VASP, from a semilocal warm-up, 4 runs (119 to 120 atoms): 162 to 535 s each on 16 vCPUs (AMD EPYC, Intel Xeon).", "PBEsol single point without a core hole, in VASP, from a semilocal warm-up (120 atoms): 163 s on 16 vCPUs (AMD EPYC)."]}